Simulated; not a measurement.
{"formula": "RhSn2", "space_group": "I4/mcm", "property": "surface energy and work function", "of": {"face": "(1 0 0)", "termination": "Sn, with Rh at 1.04 Å beneath it as cut"}, "method": {"name": "r²SCAN on a slab", "program": "dft", "known_error": "In our r²SCAN tests, work functions were 0.2 eV too low on average and up to 0.7 (37 faces of 16 crystals), and five elements' mean surface energies within 21% of measurement; compounds' are untested."}, "notes": ["The surface stress is rough: in our test on one face of a metal, it went from 0.8 to 1.9 N/m with the mesh and the thickness.", "The cut breaks 32.7 Sn–Sn (3.27 to 3.41 Å) and 21.8 Rh–Sn (2.80 Å) bonds per nm², for the two new faces together.", "The slab is bare and stoichiometric. A learned potential (PET-OMat) chose its cut and starting positions, from which r²SCAN relaxed it. A reconstruction may have been missed, and no other thickness was tried.", "The values leave out spin–orbit coupling.", "The remaining notes are on the crystal's structure and ground state.", "A real form can lie above another if it is made at high pressure or temperature. DFT can also misrank two forms, as r²SCAN puts rutile above anatase, and hcp Co above bcc."], "values": {"surface_energy_J_per_m2": 0.9, "work_function_eV": 4.4, "tensile_surface_stress_averaged_over_directions_N_per_m": 0.4, "outer_atoms_move_out_from_slab_middle_A": {"Sn": 0.01}}, "structure": {"cell": {"a": 6.435, "c": 5.71}, "sites": [["Rh", "4a", 0, 0, 0.25], ["Sn", "8h", 0.1623, 0.6623, 0]], "relaxed_in": "r²SCAN", "starting_structure": "a measured one from the Crystallography Open Database", "slab": {"atoms": 30, "thickness_A": 16.1, "surface_cell": {"a": 5.71, "b": 6.43, "gamma": 90.0}}}, "ground_state": {"method": "r²SCAN", "program": "dft", "energy_above_hull_meV_per_atom": 51, "magnetic_order": "none"}, "notes_on_the_results": {"notes": ["The remaining notes are on the crystal's structure and ground state.", "The crystal lies 51 meV per atom above another structure of this formula, one built by analogy with a form of IrSn₂, in space group Fm-3m."]}, "run_times": {"this_property": ["The learned potential PET-OMat, first guess at the structure, which DFT may not use (6 atoms): 9 s on 4 vCPUs (AMD EPYC).", "The learned potential PET-OMat, screening and relaxations of candidate slabs, 3 runs (at most 112 atoms): from 32 s (1 face) to 2.5 min (13 faces) on 16 vCPUs (AMD EPYC), summing to 3.9 min.", "r²SCAN relaxation in a fixed cell, 4 runs (cell with vacuum): from 22 s (18 atoms, 49 k-points, 5 steps) to 66 s (36 atoms, 28 k-points, 6 steps) on 16 vCPUs (AMD EPYC), summing to 2.8 min.", "r²SCAN single point, 5 runs: from 25 s (18 atoms, 121 k-points, cell with vacuum) to 68 s (36 atoms, 66 k-points, cell with vacuum) on 16 vCPUs (AMD EPYC), summing to 4.0 min.", "r²SCAN single point, 3 runs (6 atoms): from 35 s (1,815 k-points) to 65 s (1,890 k-points) on 4 vCPUs (AMD EPYC), summing to 2.3 min.", "Together these used 3.0 vCPU-hours.", "These runs were for 4 cuts of its faces together."]}}